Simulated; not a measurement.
{"formula": "YPdAgIn", "space_group": "F-43m", "property": "relaxed structure and formation energy", "method": {"name": "r²SCAN", "program": "dft", "known_error": "On alloys and other crystals with few anions or none in our tests, it missed measured formation enthalpies by 0.05 eV per atom and volumes by 1.5% on average. Its competing phases and elements may have used any of our builds. Put on one zero, their energies agreed within 0.13 meV per atom in nine of ten, but about one magnetic run in fifty ended in another state."}, "notes": ["A learned potential took the relaxation's first steps, and DFT finished it. No distortion of lower symmetry was looked for, except any that an order of spins or orbitals brings, so the crystal may be unstable against one.", "The hull is built from a list of measured and predicted phases of these elements, in the same method. Most of those were relaxed by a learned potential and then loosely by DFT, which in a few left the potential's cell as it was.", "In our tests the cohesive energies of 22 transition metals missed by 0.4 eV per atom on average, and a compound carries its elements' errors in proportion.", "The states at the Fermi level are averaged over about 0.1 eV.", "The formation energy is relative to hcp Y (ferromagnetic in r²SCAN, unlike the real metal; the moments lower that metal by about 40 meV per Y atom), fcc Pd (ferromagnetic in r²SCAN, unlike the real metal; the moments lower that metal by about 10 meV per Pd atom), fcc Ag and tetragonal In.", "Our list of phases has no other structure of this formula, so none was compared."], "values": {"formation_energy_eV_per_atom": -0.618, "energy_above_hull_meV_per_atom": 60, "cohesive_energy_eV_per_atom": 3.99, "band_gap_eV": 0.0, "states_at_fermi_level_per_eV_per_atom": 0.53, "unenhanced_sommerfeld_coefficient_mJ_per_K2_per_mol_of_atoms": 1.24, "density_g_per_cm3": 8.62, "volume_Å3_per_atom": 20.12, "magnetic_order": "none", "dimensions_of_bonding": 3, "is_polar": false, "nearest_neighbours_Å": {"Pd–In": 2.97, "Y–Ag": 2.97, "Y–Pd": 2.97}, "neighbours": {"Y": "4 Pd at 2.97 Å, 4 Ag at 2.97 Å and 6 In at 3.43 Å", "Pd": "4 Y at 2.97 Å, 4 In at 2.97 Å and 6 Ag at 3.43 Å", "Ag": "4 Y at 2.97 Å, 4 In at 2.97 Å and 6 Pd at 3.43 Å", "In": "4 Pd at 2.97 Å, 4 Ag at 2.97 Å and 6 Y at 3.43 Å"}, "lowest_mixture_of_other_formulas": [{"formula": "YPdIn", "space_group": "P-62m", "share_of_atoms": 0.75, "formation_energy_eV_per_atom": -0.903, "structure_is_from": "the Materials Project"}, {"formula": "Ag", "share_of_atoms": 0.25}], "energy_above_that_mixture_meV_per_atom": 60}, "structure": {"cell": {"a": 6.854}, "sites": [["Y", "4a", 0, 0, 0], ["Pd", "4c", 0.25, 0.25, 0.25], ["Ag", "4d", 0.75, 0.75, 0.75], ["In", "4b", 0.5, 0.5, 0.5]], "relaxed_in": "r²SCAN", "before_relaxation": {"source": "a calculated one from the Open Quantum Materials Database", "space_group": "F-43m", "cell": {"a": 6.904}, "sites": [["Y", "4a", 0, 0, 0], ["Pd", "4c", 0.25, 0.25, 0.25], ["Ag", "4d", 0.75, 0.75, 0.75], ["In", "4b", 0.5, 0.5, 0.5]]}}, "notes_on_the_results": {"notes": ["No lower state came from starting with parallel or opposed spins."]}, "run_times": {"relaxation_and_ground_state": ["The learned potential PET-MAD, first guess at the structure, which DFT may not use (4 atoms): 13 s on 4 vCPUs (AMD EPYC).", "r²SCAN single point, 8 runs: from 4 s (4 atoms, 5×5×5 k-mesh, spin-polarised) to 19 s (8 atoms, 216 k-points, spin-polarised, light settings) on 4 vCPUs (AMD EPYC), summing to 68 s.", "r²SCAN relaxation, 2 runs (4 atoms): 8 s (8×8×8 k-mesh, 3 steps) and 20 s (14×14×14 k-mesh, 4 steps) on 4 vCPUs (AMD EPYC).", "r²SCAN single point with band energies (4 atoms, 8×8×8 k-mesh, bands at 108 k-points): 10 s on 4 vCPUs (AMD EPYC).", "Together these used 7.9 vCPU-minutes."]}}